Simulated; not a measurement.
{"film": "amorphous In–Ga oxide (In:Ga = 2:1)", "defect": "one added H", "method": "Plane-wave PAW DFT in VASP 6.6.1, with the potentials In_d, Ga_d_GW, Zn, O and H, at 450 eV, in a periodic amorphous cell of about 72 metal atoms, made self-consistent at the one k-point (¼, ¼, ¼). Each run begins with a rough one in PBEsol, which in a charged cell gives a BRMIX warning, as it starts from neutral atoms. Every run is a single point at a structure that r²SCAN relaxed in our DFT code, in a cell that a learned potential had quenched. A defect's structure is a minimum from a search about one site. It needn't be the lowest there, nor its charge the stable one. The cell has one defect for about 100 O, and a uniform background cancels any charge. Its O are matched to the perfect film's by the least movement, which also names any vacant site, and a distance from the defect is from the nearest of that site and its H. r²SCAN and LAK are meta-GGAs, and HSE06 is a screened hybrid. A quadrupole coupling, as NMR sees it, is C_Q = eQV_zz/h, where V_zz is the largest principal value in size of the electric field gradient at the nucleus, with the atoms at rest and no spin. η is that tensor's asymmetry, from 0 to 1, and near 1 the sign of C_Q means little. Q is 2.85783 for ²H, −25.58 for ¹⁷O, 772 for ¹¹⁵In, 107 for ⁷¹Ga and 122 for ⁶⁷Zn, in mb (Pyykkö, Mol. Phys. 116, 1328, 2018), the last good to 8%. The cores are frozen, so their polarisation is left out. The atoms described are any H, any hydroxyl's O, the nearest metal to any H on metal and, where electrons are trapped, the nearby metal or pair of metals whose spheres gain most s electrons in r²SCAN. Beside an H, those must also match the metals that hold the electrons in our DFT code. If that leaves no O or no metal, the most changed one is added, which is that within 4 Å whose 1s level the defect moves most, up or down. In, Ga and Zn count as bonded to O within 2.65, 2.35 and 2.5 Å, and to H within 2.45, 2.2 and 2.25, and H to O within 1.3.", "film's_making": "The film is modelled by 8 cubic, periodic and stoichiometric cells of 180 atoms, with no surface and no hydrogen of their own. A learned potential cooled each from a melt, at 10 K/ps from 1,900 to 700 K, at no pressure. r²SCAN relaxed the cells to zero pressure, though a cube keeps a shear stress of about 1 GPa, and aged them: it put a vacancy (neutral, and +2) or a proton at each O, or a hydride beside each metal atom, relaxed, undid that and relaxed again, and kept any form that was over 0.04 eV lower with no O–O or metal–metal bond. A wider search can still find lower ones. A sputtered or ALD film isn't made so, and its structure may differ.", "known_errors": "Against PySCF's r²SCAN with all electrons in 11 small molecules, the gradients at In, Ga and Zn were on average 10 to 12% too small with the usual potentials, and 2 to 4% with semicore ones, which free the next s and p shells. With either they were about 4% too small at O, and 3% too large at H. In four cells of amorphous InGaZnO₄, semicore potentials raised In's by 10%, Ga's by 9% and Zn's by 4%. No value here is corrected for that. In five defects' cells with the usual potentials, a cutoff of 600 eV or four k-points moved an element's in r²SCAN by under 1% on average. No larger cell was tried, and no second code has repeated a film.", "lab_check": "Against seven measured couplings of Zn, Ga and O in crystalline oxides and hydroxides, r²SCAN's median miss was 20%, which misses our bar of 15%, LAK's 20% and HSE06's 18%. r²SCAN's were 20 to 26% too small at three Ga, 43% at the one Zn, and up to 17% too large at three O. With semicore potentials, which we tried afterwards, its median miss was 18%. We found none at In or H, or in a film.", "series": "Quadrupole couplings: added H atoms in amorphous In–Ga oxide (In:Ga = 2:1)", "cell": {"name": "cell 8, site 146", "atoms_with_no_defect": "In48 Ga24 O108", "side_Å": 13.11, "film's_density_g/cm³": 6.44}, "charge": "−1", "hydrogen_is": "a hydroxyl", "atoms_within_4_Å_of_the_defect_or_described_below,_by_their_numbers_in_this_cell,_xyz_in_Å": "H 180: 0.00 0.00 0.00; O 126: 0.53 -0.76 0.31; O 164: -0.32 0.85 -1.46; Ga 54: -0.09 2.24 -0.30; In 41: -1.00 -2.17 0.12; O 170: 0.93 1.92 1.25; In 36: 1.33 -0.48 -2.07; In 37: 1.42 -0.01 2.35; In 45: -1.99 0.86 1.80; O 97: 2.87 0.62 -1.12; O 141: -2.92 -0.45 -1.25; O 84: -1.16 -2.54 -1.89; In 33: -1.84 0.66 -2.89; O 85: -2.39 -1.99 1.65; O 146: 2.59 -1.67 1.73; O 149: 2.58 -2.12 -1.27; O 157: -1.59 3.21 0.14; O 133: 1.23 3.25 -1.13; O 173: 0.43 -3.66 0.38; In 28: 2.81 2.44 0.41; O 159: 0.29 -1.81 3.33; O 152: -0.03 -0.39 -3.84; O 118: 3.49 0.71 1.54; In 30: 3.77 -0.93 0.10", "about_this_form": ["In r²SCAN this form's highest filled level lies over the conduction edge or within 0.3 eV of it, so in a larger cell the band may take its electrons.", "Its H is bonded as at charge +1, and metals nearby trap the two further electrons. Except in Ga-rich films with no In, such forms nearly always lie over their site's form at +1 in HSE06, even with the Fermi level at the conduction edge."], "nuclei": [{"nucleus": "²H of atom 180", "is": "a hydroxyl's H", "neighbours_(and_how_many_O_each_metal_has)": "nearest O at 0.974 and 1.72 Å; its O has In at 2.09 Å (4 O), In at 2.35 Å (7 O), In at 2.53 Å (6 O)", "C_Q_MHz": {"r²SCAN": 0.256, "LAK": 0.254, "HSE06": 0.258}, "η": {"r²SCAN": 0.06, "LAK": 0.06, "HSE06": 0.07}}, {"nucleus": "¹⁷O of atom 126", "is": "a hydroxyl's O", "neighbours_(and_how_many_O_each_metal_has)": "In at 2.09 Å (4 O), In at 2.35 Å (7 O), In at 2.53 Å (6 O); H at 0.974 Å", "from_the_defect_Å": 0.97, "in_the_perfect_film": "In at 2.01 Å (5 O), Ga at 2.07 Å (5 O), In at 2.18 Å (6 O), In at 2.26 Å (7 O)", "moved_from_there_Å": 1.66, "in_the_perfect_film_in_r²SCAN": {"C_Q_MHz": -2.43, "η": 0.56}, "C_Q_MHz": {"r²SCAN": -3.55, "LAK": -3.97, "HSE06": -3.52}, "η": {"r²SCAN": 0.89, "LAK": 0.75, "HSE06": 0.99}}, {"nucleus": "¹¹⁵In of atom 45", "is": "a metal with a share of the trapped electrons", "neighbours": "O at 2.18, 2.24 and 2.31 Å; nearest metal Ga at 3.09 Å", "from_the_defect_Å": 2.82, "in_the_perfect_film": "O at 2.01, 2.09, 2.10, 2.17 and 2.63 Å; nearest metal Ga at 3.07 Å", "moved_from_there_Å": 0.33, "s_electrons_gained_in_r²SCAN": 0.27, "in_the_perfect_film_in_r²SCAN": {"C_Q_MHz": -340, "η": 0.54}, "C_Q_MHz": {"r²SCAN": -312, "LAK": -328, "HSE06": -334}, "η": {"r²SCAN": 0.36, "LAK": 0.33, "HSE06": 0.35}}], "other_atoms_within_4_Å": {"columns": "the atom (and its neighbours), its distance from the defect in Å, C_Q in MHz in the perfect film in r²SCAN, the same here in r²SCAN, LAK and HSE06, and η here in r²SCAN", "rows": ["O 164 (In2Ga, was In3Ga) 1.72 4.65 5.32 5.03 5.56 0.58", "Ga 54 (4 O, was 5 O) 2.26 -10.4 9.3 9.6 9.8 0.71", "In 41 (4 O, was 6 O) 2.39 -250 -184 -184 -198 0.84", "O 170 (In2Ga, was In3Ga) 2.47 -2.51 3.54 3.26 3.69 0.73", "In 36 (6 O) 2.51 247 250 248 263 0.41", "In 37 (7 O) 2.75 -248 -179 -178 -188 0.64", "O 97 (In4) 3.15 1.91 1.62 1.42 1.82 0.61", "O 141 (In2Ga) 3.21 -3.72 -3.52 -3.36 -3.65 0.75", "O 84 (In3) 3.38 -4.84 -3.73 -3.49 -3.92 0.83", "In 33 (6 O) 3.49 175 -204 -203 -215 0.68", "O 85 (In2Ga, was In3Ga) 3.52 3.57 4.87 4.63 5.12 0.62", "O 146 (In4) 3.54 -0.82 1.62 1.45 1.69 0.75", "O 149 (In3Ga) 3.58 3.30 2.96 2.84 3.06 0.55", "O 157 (Ga3) 3.58 5.39 5.93 5.68 6.15 0.34", "O 133 (InGa3) 3.66 -2.20 -1.61 -1.55 -1.65 0.46", "O 173 (In4) 3.71 -1.98 1.61 1.55 1.64 0.85", "In 28 (7 O) 3.75 -254 -186 -187 -199 0.45", "O 159 (In4) 3.80 -1.71 -1.32 -1.19 -1.48 0.76", "O 152 (In4) 3.86 3.07 3.35 3.11 3.58 0.44", "O 118 (In3Ga) 3.88 -2.61 2.04 2.05 2.01 0.85", "In 30 (6 O) 3.88 -241 159 156 169 0.97"]}, "run_times": ["r²SCAN ground state, with core levels and field gradients, in VASP, 2 runs (180 to 181 atoms): 670 to 891 s each on 16 vCPUs (AMD EPYC, Intel Xeon).", "LAK ground state, with core levels and field gradients, in VASP (181 atoms): 1,026 s on 16 vCPUs (AMD EPYC).", "HSE06 ground state, with core levels and field gradients, in VASP (181 atoms): 2,363 s on 16 vCPUs (Intel Xeon)."]}